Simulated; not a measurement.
{"formula": "HoS", "space_group": "Fm-3m", "property": "surface energy and work function", "of": {"face": "(1 1 0)", "termination": "half a plane of HoS, with HoS at 1.93 Å beneath it as cut"}, "method": {"name": "r²SCAN on a slab", "program": "our DFT code", "known_error": "In our r²SCAN tests, work functions were 0.2 eV too low on average and up to 0.7 (37 faces of 16 crystals), and five elements' mean surface energies within 21% of measurement; compounds' are untested."}, "notes": ["The surface stress is rough: in our test on one face of a metal, it went from 0.8 to 1.9 N/m with the mesh and the thickness.", "The cut leaves half of one plane on each side, and a face that ends in a whole plane can have very different values.", "The cut breaks 18.9 Ho–S (2.74 Å) bonds per nm², for the two new faces together.", "The slab is bare and stoichiometric. A learned potential (PET-OMat) chose its cut and starting positions, from which r²SCAN relaxed it. A reconstruction may have been missed, and no other thickness was tried.", "The remaining notes are on the crystal's structure and ground state.", "Ho is calculated as trivalent, with its 4f electrons held in the core, so their moment and levels are left out. Its PAW file is pslibrary's, regenerated with an added f projector that was set by agreement with VASP."], "values": {"surface_energy_J_per_m2": 1.07, "work_function_eV": 2.26, "tensile_surface_stress_averaged_over_directions_N_per_m": 1.3, "outer_atoms_move_out_from_slab_middle_A": {"Ho": -0.3, "S": 0.08}}, "structure": {"cell": {"a": 5.47}, "sites": [["Ho", "4a", 0, 0, 0], ["S", "4b", 0.5, 0.5, 0.5]], "relaxed_in": "r²SCAN", "starting_structure": "a measured one from the Crystallography Open Database", "slab": {"atoms": 32, "thickness_A": 15.5, "surface_cell": {"a": 5.47, "b": 7.74, "gamma": 90.0}}}, "ground_state": {"method": "r²SCAN", "program": "our DFT code", "energy_above_hull_meV_per_atom": 0, "magnetic_order_without_4f_moments": "none"}, "notes_on_the_results": {"notes": ["Another cut of this face gives 1.2 J/m²."]}, "run_times": {"this_property": ["The learned potential PET-OMat, first guess at the structure, which DFT may not use (2 atoms): 10 s on 4 vCPUs (AMD EPYC).", "The learned potential PET-OMat, screening and relaxations of candidate slabs, 3 runs (at most 112 atoms): from 24 s (1 face) to 39 s (7 faces) on 16 vCPUs (AMD EPYC), summing to 92 s.", "Our DFT code, r²SCAN relaxation in a fixed cell, 5 runs (cell with vacuum, 5 steps): from 10 s (10 atoms, 100 k-points) to 35 s (32 atoms, 35 k-points) on 16 vCPUs (AMD EPYC), summing to 1.7 min.", "Our DFT code, r²SCAN single point, 7 runs: from 18 s (2 atoms, 4,116 k-points) to 49 s (4 atoms, 2,380 k-points) on 4 vCPUs (AMD EPYC), summing to 3.8 min.", "Our DFT code, r²SCAN single point, 3 runs (cell with vacuum): from 22 s (16 atoms, 140 k-points) to 2.0 min (32 atoms, 70 k-points) on 16 vCPUs, summing to 3.0 min.", "Together these used 1.9 vCPU-hours.", "These runs were for 5 cuts of its faces together."]}}